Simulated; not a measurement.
{"formula": "HgSiF6", "space_group": "R-3", "property": "electric field gradients and quadrupole couplings", "method": {"name": "r²SCAN", "program": "dft", "known_error": "These runs use's own PAW data, which differ from the ground state's."}, "notes": ["The gradients are for atoms at rest. Vzz is the tensor's principal value of largest size. A coupling is the size of eQVzz/h, for the isotope's tabulated quadrupole moment Q (Stone, IAEA, INDC(NDS)-0833, 2021).", "Spin–orbit coupling is left out, which can move the gradients at and beside Hg. In our tests it moved some heavy elements' by next to nothing, and Bi's in Bi₂Se₃ by over half.", "We haven't compared a gradient at Hg with measurement, so the known error doesn't cover it.", "The remaining notes are on the crystal's structure and ground state.", "The gap of a halide in r²SCAN is typically 25 to 35% too narrow, by our tests."], "values": {"sites": {"Hg": {"Vzz_1e21_V_per_m2": -0.31, "asymmetry": 0.0, "Vzz_axis": "along c", "isotope": "201Hg", "quadrupole_coupling_size_MHz": 2.92, "highest_NQR_line_MHz": 1.46}, "Si": {"Vzz_1e21_V_per_m2": -0.075, "asymmetry": 0.0}, "F": {"Vzz_1e21_V_per_m2": 13.5, "asymmetry": 0.32}}}, "structure": {"cell": {"a": 5.008, "c": 13.777}, "sites": [["Hg", "3a", 0, 0, 0], ["Si", "3b", 0, 0, 0.5], ["F", "18f", -0.0213, 0.2652, 0.5709]], "relaxed_in": "r²SCAN", "starting_structure": "a calculated one, made by putting other elements into a structure from the Materials Project or the Crystallography Open Database and relaxing it with the learned potential PET-OMat"}, "ground_state": {"method": "r²SCAN", "program": "dft", "energy_above_hull_meV_per_atom": 0, "magnetic_order": "none"}, "run_times": {"this_property": ["r²SCAN single point with electric field gradients (8 atoms, 432 k-points): 14 s on 4 vCPUs (Intel Xeon)."]}}